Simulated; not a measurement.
{"subject": "A step of wet etching: the Si–C bond of Si(OH)₂F–CH₃, attacked in water by H₃O⁺ (hydrolysis), with 3 further water molecules", "context": "The cluster is a free molecule that stands for one site of a low-k organosilicate, with no lattice to hold it. The etchant is met in acid baths. Clusters and etchants are crossed systematically, so this needn't be a workable etch, and one step's rate isn't a film's etch rate.", "cluster_smiles": "O[Si:1](O)(F)[CH3:2]", "etchant_smiles": "[OH3+:3]", "numbered_atoms": "1 is the centre, 2 leaves it, and 3 or an atom like it attacks. Protons on N, O, S and halogens are free to move, so the names are of the starting forms.", "total_charge": 1, "method": {"search": "A learned potential (OrbMol-v2), with a correction for the solvent that we fitted to DFT, searched at random for the complexes, intermediates and saddles, with protons passing directly or by way of the other molecules. It kept only paths on which the named etchant breaks the named bond, though a water may bind the centre too, and which leave the cluster's other bonds whole. So an attack by another of the molecules, on another bond or on a capping group may be faster. Most of that search ran on a quicker network that we taught to copy the potential, which then refined the lowest. All structures are closed shells, so no path by way of radicals, or of the solid's own electrons and holes, was searched.", "structures_and_vibrations": "B3LYP-D4 in PySCF, in a C-PCM continuum of water with SMD's radii (but at least 2 Å for metals), then converged the lowest candidates, followed each saddle downhill to both its ends by relaxations in short steps, and gave the vibrations, by differences of its forces. Its basis is def2-SVP on H to F, and def2-TZVP on heavier atoms without the main groups' f functions, with diffuse functions on N, chalcogens and halogens. Every structure, vibration and energy here is from DFT or beyond. ", "energies": "Final energies are single points by PySCF, in the def2-TZVPD basis with density fitting, in SMD's continuum of water at 25 °C, with SMD18's radii for Br and I and at least 2 Å for each metal. Elements past Kr have def2's scalar-relativistic core potentials, and there is no other relativity, no spin–orbit coupling and no counterpoise correction. The second continuum is C-PCM, with 1.2 times the van der Waals radii (1.32 Å for H, and at least 2.4 Å for metals) and no surface tensions. The values in a vacuum are on the same structures. There most ions with two or more negative charges don't bind their last electrons, which only the basis holds in. CCSD(T) is a composite estimate of its basis limit in a vacuum, with ωB97M-V's solvation energy added: Hartree–Fock in quadruple zeta, MP2's correlation extrapolated from triple and quadruple zeta (both by PySCF), and Psi4's DLPNO-CCSD(T) less its local MP2 in triple zeta, with its normal cut-offs, but for a tight one on pairs and looser ones on triples. The bases are jun-cc-pV(n+d)Z for H, B to F and Al to Cl, cc-pwCVnZ for the d block, and aug-cc-pwCVnZ less its highest diffuse shell for the heavier p block, with core potentials from Cu on. The d block's outer cores and the heavier p block's d shells are correlated, and other cores are frozen. On 14 small reactions of ours, the local approximation was 0.014 eV (0.6% of their mean size) from canonical CCSD(T) on average, and at most 0.04 eV (3%), and bound every complex a little too weakly.", "charges_and_bond_orders": "Charges, Wiberg's bond orders (both in intrinsic atomic orbitals) and frontier levels are ωB97M-V's in SMD. Atoms are numbered by their lines in that point's own structure, and angles are in degrees.", "free_energies": "A free energy adds to each method's energy the zero-point and thermal terms of a rigid rotor and harmonic oscillator, with Grimme's free-rotor entropy for soft modes, at 1 mol/L. Each state is the lowest arrangement that was found for it, with no symmetry number or entropy of conformers, so values are for one bond. Changes of conformer and of hydrogen bonds, the moves of protons away from an intermediate's centre or within the reactants' and products' complexes, and a metal's uptake of water are all taken to be fast.", "barriers_and_rates": "The barrier is the largest rise in free energy along the path, from the separate reactants, their complex, or any intermediate that is reached before that rise's top. B3LYP-D4, with estimated thermal terms, judges which minima off the path are so reached. But where such a minimum seemed deep enough to raise the barrier, and its way in lay within about 30 kJ/mol of that top, ωB97M-V at 25 °C settles it for all methods. Every method's barrier is along the path that is lowest by ωB97M-V, which needn't be its own lowest. Rates are Eyring's, with no tunnelling or recrossing. The continuum is that of pure water at 25 °C at every temperature, which is a rough stand-in for a hot or concentrated bath, and its own entropy is counted in the energy. Bringing molecules together costs a gas's entropy here, so a barrier from the separate reactants probably grows too fast with temperature, by roughly 15 kJ/mol in 100 K, and these rates give no reliable activation energy."}, "known_errors": "These calculations missed their check against measurements, in every method. On 31 measured rates of molecules in water, ωB97M-V's barriers are 13 kJ/mol (17%) off on average, which is over a hundredfold in rate. It orders 49 of 53 clearly different pairs of molecules' rates rightly, but its differences are about as far off as the measured ones are large. Against 19 etch rates of Si, Ge and their compounds, each taken as one site's barrier, it's 27 kJ/mol (30%) off, and orders only 16 of 21 clear pairs rightly, so it doesn't predict selectivities. Its 22 activation energies are 30 kJ/mol (51%) too low on average. No molecule tested an oxidation, fluoride's attack on Si, or any bond of Si or Ge but Si–O, and nothing tested HfO₂, ZrO₂, a low-k film or any III–V compound but AlN. H₃O⁺ has to stay beside the bond, and one of its own few waters attacks, so its barrier is probably higher than in a bath. Water's own path also runs in such a bath, so a barrier above water's doesn't mean that this etchant slows the step. In our own tests, three new searches in place of the one, with an earlier and less thorough way of following them up, moved 102 barriers by 4 kJ/mol (6%) on average, 13 of them by over 10, and by at most 26. Converging and vibrating the structures again in a triple-zeta basis on every atom moved 21 smaller cases' barriers by 1.2 kJ/mol (1.4%) on average, and by at most 4. The forces leave out the grid's response. Adding it, on a finer grid, moved 34 structures' free energies by 0.3 kJ/mol on average (0.4% of a typical barrier), and by at most 3.", "separate_reactants": {"about": "The zero of every level is the cluster alone at 1 mol/L, and the etchant together with its waters at 1 mol/L, each in the continuum.", "cluster": {"centre": "Si2", "centre's_charge": 1.91, "centre's_neighbours": [{"atoms": "Si2–C1", "group": "CH₃, which leaves", "length_ang": 1.829, "bond_order": 0.83, "charge": -0.95}, {"atoms": "Si2–O3", "group": "OH", "length_ang": 1.637, "bond_order": 0.77, "charge": -0.91, "hydrogen_bonds_accepted": 0, "angle_from_the_leaving_atom": 110}, {"atoms": "Si2–O4", "group": "OH", "length_ang": 1.637, "bond_order": 0.77, "charge": -0.91, "hydrogen_bonds_accepted": 0, "angle_from_the_leaving_atom": 110}, {"atoms": "Si2–F5", "group": "F", "length_ang": 1.627, "bond_order": 0.61, "charge": -0.6, "hydrogen_bonds_accepted": 0, "angle_from_the_leaving_atom": 110}], "highest_filled_eV": -11.756, "lowest_empty_eV": 0.713}, "etchant_with_its_waters": {"molecules": "H₃O⁺ + 3 H₂O", "highest_filled_eV": -12.24, "imaginary_modes_counted_as_real_per_cm": ["30i"]}}, "mechanism": "associative: the centre takes a new group, and the bond breaks afterwards", "lowest_path_found": [{"point": "the reactants' complex", "molecules": "SiCH₅O₂F + H₃O⁺ + 3 H₂O", "free_energy_at_25_C_kJ_per_mol": {"ωB97M-V": 32.7, "PBE0-D3(BJ)": 26.4, "r²SCAN-D4": 25.7, "LC-ωPBE-D3(BJ)": 34.9, "CCSD(T)": 34.3, "ωB97M-V in C-PCM": 33.3}, "energy_without_thermal_terms_by_ωB97M-V_kJ_per_mol": -35.2, "centre": "Si2", "centre's_charge": 1.92, "centre's_neighbours": [{"atoms": "Si2–C5", "group": "CH₃, which leaves", "length_ang": 1.831, "bond_order": 0.82, "charge": -0.95}, {"atoms": "Si2–O1", "group": "OH", "length_ang": 1.649, "bond_order": 0.73, "charge": -0.88, "hydrogen_bonds_accepted": 1, "angle_from_the_leaving_atom": 115}, {"atoms": "Si2–O3", "group": "OH", "length_ang": 1.627, "bond_order": 0.78, "charge": -0.9, "hydrogen_bonds_accepted": 1, "angle_from_the_leaving_atom": 111}, {"atoms": "Si2–F4", "group": "F", "length_ang": 1.624, "bond_order": 0.62, "charge": -0.59, "hydrogen_bonds_accepted": 0, "angle_from_the_leaving_atom": 109}]}, {"point": "saddle 1", "what": "Between the two ends of its descents, Si2–O9 forms.", "unstable_mode_per_cm": "78i", "that_mode_mostly_changes": ["Si2–O9"], "free_energy_at_25_C_kJ_per_mol": {"ωB97M-V": 66.0, "PBE0-D3(BJ)": 67.9, "r²SCAN-D4": 65.2, "LC-ωPBE-D3(BJ)": 70.2, "CCSD(T)": 71.0, "ωB97M-V in C-PCM": 73.0}, "energy_without_thermal_terms_by_ωB97M-V_kJ_per_mol": -3.9, "centre": "Si2", "centre's_charge": 1.86, "centre's_neighbours": [{"atoms": "Si2–C5", "group": "CH₃, which leaves", "length_ang": 1.851, "bond_order": 0.81, "charge": -0.93}, {"atoms": "Si2–O1", "group": "OH", "length_ang": 1.681, "bond_order": 0.67, "charge": -0.86, "hydrogen_bonds_accepted": 1, "angle_from_the_leaving_atom": 116}, {"atoms": "Si2–O3", "group": "OH", "length_ang": 1.654, "bond_order": 0.75, "charge": -0.91, "hydrogen_bonds_accepted": 0, "angle_from_the_leaving_atom": 120}, {"atoms": "Si2–F4", "group": "F", "length_ang": 1.672, "bond_order": 0.56, "charge": -0.63, "hydrogen_bonds_accepted": 0, "angle_from_the_leaving_atom": 101}, {"atoms": "Si2–O9", "group": "OH₂", "length_ang": 2.221, "bond_order": 0.22, "charge": -0.73, "hydrogen_bonds_accepted": 0, "angle_from_the_leaving_atom": 86}]}, {"point": "intermediate 1", "what": "an adduct", "molecules": "SiCH₇O₃F + H₃O⁺ + 2 H₂O", "free_energy_at_25_C_kJ_per_mol": {"ωB97M-V": 65.0, "PBE0-D3(BJ)": 67.4, "r²SCAN-D4": 63.8, "LC-ωPBE-D3(BJ)": 68.7, "CCSD(T)": 70.1, "ωB97M-V in C-PCM": 70.4}, "energy_without_thermal_terms_by_ωB97M-V_kJ_per_mol": -4.5, "centre": "Si2", "centre's_charge": 1.85, "centre's_neighbours": [{"atoms": "Si2–C5", "group": "CH₃, which leaves", "length_ang": 1.855, "bond_order": 0.8, "charge": -0.93}, {"atoms": "Si2–O1", "group": "OH", "length_ang": 1.661, "bond_order": 0.74, "charge": -0.91, "hydrogen_bonds_accepted": 0, "angle_from_the_leaving_atom": 122}, {"atoms": "Si2–O3", "group": "OH", "length_ang": 1.689, "bond_order": 0.67, "charge": -0.85, "hydrogen_bonds_accepted": 1, "angle_from_the_leaving_atom": 118}, {"atoms": "Si2–F4", "group": "F", "length_ang": 1.688, "bond_order": 0.53, "charge": -0.64, "hydrogen_bonds_accepted": 0, "angle_from_the_leaving_atom": 99}, {"atoms": "Si2–O9", "group": "OH₂", "length_ang": 2.073, "bond_order": 0.29, "charge": -0.7, "hydrogen_bonds_accepted": 0, "angle_from_the_leaving_atom": 86}]}, {"point": "saddle 2", "what": "Between the two ends of its descents, Si2–C5 breaks, H18 moves from O7 to C5 and H22 moves from O9 to O8.", "unstable_mode_per_cm": "1178i", "that_mode_mostly_changes": ["O7–H18", "C5–H18"], "free_energy_at_25_C_kJ_per_mol": {"ωB97M-V": 192.9, "PBE0-D3(BJ)": 188.3, "r²SCAN-D4": 175.6, "LC-ωPBE-D3(BJ)": 192.7, "CCSD(T)": 202.7, "ωB97M-V in C-PCM": 197.9}, "energy_without_thermal_terms_by_ωB97M-V_kJ_per_mol": 126.9, "centre": "Si2", "centre's_charge": 1.9, "centre's_neighbours": [{"atoms": "Si2–C5", "group": "CH₄, which leaves", "length_ang": 2.037, "bond_order": 0.45, "charge": -0.9}, {"atoms": "Si2–O1", "group": "OH", "length_ang": 1.652, "bond_order": 0.75, "charge": -0.9, "hydrogen_bonds_accepted": 0, "angle_from_the_leaving_atom": 124}, {"atoms": "Si2–O3", "group": "OH", "length_ang": 1.653, "bond_order": 0.74, "charge": -0.91, "hydrogen_bonds_accepted": 0, "angle_from_the_leaving_atom": 114}, {"atoms": "Si2–F4", "group": "F", "length_ang": 1.681, "bond_order": 0.54, "charge": -0.63, "hydrogen_bonds_accepted": 0, "angle_from_the_leaving_atom": 87}, {"atoms": "Si2–O9", "group": "OH₂", "length_ang": 1.835, "bond_order": 0.44, "charge": -0.71, "hydrogen_bonds_accepted": 0, "angle_from_the_leaving_atom": 87}], "other_changing_bonds": [{"atoms": "C5–H18", "length_ang": 1.314, "bond_order": 0.47}, {"atoms": "O7–H18", "length_ang": 1.344, "bond_order": 0.31}, {"atoms": "O8–H22", "length_ang": 1.561, "bond_order": 0.17}]}, {"point": "the products' complex", "molecules": "SiH₃O₃F + CH₄ + H₃O⁺ + 2 H₂O", "energy_without_thermal_terms_by_ωB97M-V_kJ_per_mol": -98.4, "centre": "Si2", "centre's_charge": 2.02, "centre's_neighbours": [{"atoms": "Si2–C5", "group": "CH₄, which leaves", "length_ang": 4.057, "bond_order": 0, "charge": -0.67}, {"atoms": "Si2–O1", "group": "OH", "length_ang": 1.623, "bond_order": 0.77, "charge": -0.91, "hydrogen_bonds_accepted": 0}, {"atoms": "Si2–O3", "group": "OH", "length_ang": 1.609, "bond_order": 0.81, "charge": -0.93, "hydrogen_bonds_accepted": 0}, {"atoms": "Si2–F4", "group": "F", "length_ang": 1.608, "bond_order": 0.62, "charge": -0.59, "hydrogen_bonds_accepted": 0}, {"atoms": "Si2–O7", "group": "OH", "length_ang": 1.631, "bond_order": 0.73, "charge": -0.88, "hydrogen_bonds_accepted": 1}]}], "barrier": {"range_over_the_methods_kJ_per_mol": 27.1, "that_range_as_percent_of_ωB97M-V's_barrier": 14, "by_ωB97M-V_it_runs": "from the separate reactants to saddle 2", "its_parts_by_ωB97M-V_kJ_per_mol": {"energy_in_a_vacuum": 122.2, "the_continuum": 4.7, "zero_point_energy": 7.0, "thermal_enthalpy": -5.7, "minus_T_times_entropy": 64.6}, "the_same_rise_by_the_structures'_B3LYP-D4_kJ_per_mol": 206.3}, "rates": [{"celsius": 25, "barrier_by_ωB97M-V_kJ_per_mol": 192.9, "log10_of_the_rate_per_second_with_1_mol_per_L_of_etchant": {"ωB97M-V": -21.0, "PBE0-D3(BJ)": -20.2, "r²SCAN-D4": -18.0, "LC-ωPBE-D3(BJ)": -21.0, "CCSD(T)": -22.7, "ωB97M-V in C-PCM": -21.9}, "log10_of_the_dilute_rate_constant_from_the_separate_reactants_by_ωB97M-V_L_per_mol_s": -21.0}, {"celsius": 80, "barrier_by_ωB97M-V_kJ_per_mol": 204.5, "log10_of_the_rate_per_second_with_1_mol_per_L_of_etchant": {"ωB97M-V": -17.4, "PBE0-D3(BJ)": -16.7, "r²SCAN-D4": -14.8, "LC-ωPBE-D3(BJ)": -17.4, "CCSD(T)": -18.8, "ωB97M-V in C-PCM": -18.1}}, {"celsius": 160, "barrier_by_ωB97M-V_kJ_per_mol": 221.3, "log10_of_the_rate_per_second_with_1_mol_per_L_of_etchant": {"ωB97M-V": -13.7, "PBE0-D3(BJ)": -13.2, "r²SCAN-D4": -11.6, "LC-ωPBE-D3(BJ)": -13.7, "CCSD(T)": -14.9, "ωB97M-V in C-PCM": -14.3}}], "another_path": {"mechanism": "direct: no adduct of the new group was found to lie on the path", "points": ["the reactants' complex", {"point": "saddle 3", "what": "Between the two ends of its descents, H16 moves from O8 to O6, H17 moves from O6 to O9 and H23 moves from O9 to C5.", "unstable_mode_per_cm": "538i", "that_mode_mostly_changes": ["O9–H23", "C5–H23"], "free_energy_at_25_C_kJ_per_mol": {"ωB97M-V": 197.2, "PBE0-D3(BJ)": 187.0, "r²SCAN-D4": 176.8, "LC-ωPBE-D3(BJ)": 199.9, "CCSD(T)": 204.7, "ωB97M-V in C-PCM": 198.4}, "energy_without_thermal_terms_by_ωB97M-V_kJ_per_mol": 136.9, "centre": "Si2", "centre's_charge": 1.99, "centre's_neighbours": [{"atoms": "Si2–C5", "group": "CH₄, which leaves", "length_ang": 1.956, "bond_order": 0.48, "charge": -0.94}, {"atoms": "Si2–O1", "group": "OH", "length_ang": 1.598, "bond_order": 0.85, "charge": -0.92, "hydrogen_bonds_accepted": 0, "angle_from_the_leaving_atom": 111}, {"atoms": "Si2–O3", "group": "OH", "length_ang": 1.598, "bond_order": 0.85, "charge": -0.92, "hydrogen_bonds_accepted": 0, "angle_from_the_leaving_atom": 111}, {"atoms": "Si2–F4", "group": "F", "length_ang": 1.596, "bond_order": 0.65, "charge": -0.57, "hydrogen_bonds_accepted": 0, "angle_from_the_leaving_atom": 99}], "other_changing_bonds": [{"atoms": "C5–H23", "length_ang": 1.25, "bond_order": 0.55}, {"atoms": "O9–H23", "length_ang": 1.504, "bond_order": 0.2}]}, {"point": "intermediate 2", "what": "an intermediate with the bond whole", "molecules": "SiCH₆O₂F⁺ + 4 H₂O", "free_energy_at_25_C_kJ_per_mol": {"ωB97M-V": 184.5, "PBE0-D3(BJ)": 180.2, "r²SCAN-D4": 169.6, "LC-ωPBE-D3(BJ)": 191.0, "CCSD(T)": 191.6, "ωB97M-V in C-PCM": 181.0}, "energy_without_thermal_terms_by_ωB97M-V_kJ_per_mol": 123.5, "centre": "Si2", "centre's_charge": 2.02, "centre's_neighbours": [{"atoms": "Si2–C5", "group": "CH₄, which leaves", "length_ang": 2.066, "bond_order": 0.33, "charge": -0.85}, {"atoms": "Si2–O1", "group": "OH", "length_ang": 1.582, "bond_order": 0.89, "charge": -0.91, "hydrogen_bonds_accepted": 0, "angle_from_the_leaving_atom": 108}, {"atoms": "Si2–O3", "group": "OH", "length_ang": 1.582, "bond_order": 0.9, "charge": -0.91, "hydrogen_bonds_accepted": 0, "angle_from_the_leaving_atom": 108}, {"atoms": "Si2–F4", "group": "F", "length_ang": 1.589, "bond_order": 0.67, "charge": -0.56, "hydrogen_bonds_accepted": 0, "angle_from_the_leaving_atom": 96}]}, {"point": "saddle 4", "what": "Between the two ends of its descents, Si2–O6 forms, Si2–C5 breaks and H16 moves from O6 to O8.", "unstable_mode_per_cm": "38i", "that_mode_mostly_changes": ["Si2–O6"], "free_energy_at_25_C_kJ_per_mol": {"ωB97M-V": 192.6, "PBE0-D3(BJ)": 191.1, "r²SCAN-D4": 179.7, "LC-ωPBE-D3(BJ)": 200.2, "CCSD(T)": 200.1, "ωB97M-V in C-PCM": 192.0}, "energy_without_thermal_terms_by_ωB97M-V_kJ_per_mol": 135.4, "centre": "Si2", "centre's_charge": 2.03, "centre's_neighbours": [{"atoms": "Si2–C5", "group": "CH₄, which leaves", "length_ang": 2.166, "bond_order": 0.26, "charge": -0.79}, {"atoms": "Si2–O1", "group": "OH", "length_ang": 1.573, "bond_order": 0.92, "charge": -0.92, "hydrogen_bonds_accepted": 0, "angle_from_the_leaving_atom": 101}, {"atoms": "Si2–O3", "group": "OH", "length_ang": 1.573, "bond_order": 0.92, "charge": -0.92, "hydrogen_bonds_accepted": 0, "angle_from_the_leaving_atom": 102}, {"atoms": "Si2–F4", "group": "F", "length_ang": 1.586, "bond_order": 0.67, "charge": -0.56, "hydrogen_bonds_accepted": 0, "angle_from_the_leaving_atom": 98}, {"atoms": "Si2–O6", "group": "OH₂", "length_ang": 3.415, "bond_order": 0, "charge": -0.83, "hydrogen_bonds_accepted": 0, "angle_from_the_leaving_atom": 172}]}, "the products' complex"], "barrier_at_25_C_kJ_per_mol": {"ωB97M-V": 197.2, "PBE0-D3(BJ)": 191.1, "r²SCAN-D4": 179.7, "LC-ωPBE-D3(BJ)": 200.2, "CCSD(T)": 204.7, "ωB97M-V in C-PCM": 198.4}}, "net_reaction": {"about": "That bond's reaction with the neutral reagent, between separate molecules in the continuum with no explicit water, each at 1 mol/L but for water, which is pure. Against eight measured equilibria, ωB97M-V's net reactions are 28 kJ/mol (109%) too favourable for the four in which HF replaces a borate's OH, and 6 (47%) off on average for the rest.", "smiles": "C[Si](O)(O)F + O >> C + O[Si](O)(O)F", "free_energy_at_25_C_kJ_per_mol": {"ωB97M-V": -93.9, "PBE0-D3(BJ)": -88.8, "r²SCAN-D4": -99.0, "LC-ωPBE-D3(BJ)": -89.0, "CCSD(T)": -96.0, "ωB97M-V in C-PCM": -102.4}, "energy_without_thermal_terms_by_ωB97M-V_kJ_per_mol": -82.8}, "other_saddles_or_held_points": {"about": "These are the structures' own B3LYP-D4 energies, with no thermal terms, above the reactants' complex. None is on the paths above.", "list": [{"between": ["the reactants' complex", "the products' complex"], "is_a_saddle": true, "energy_kJ_per_mol": 187.6, "changing_bonds_ang": ["Si–C 2.04", "Si–O 1.86", "C–H 1.31", "O–H 1.35", "O–H 1.56"]}]}, "starts_in_the_search": 8601, "series": ["Si–CH₃, with OH or F on the centre, in which what changes is the number of F groups on the centre", "Si(OH)₂F–CH₃ with each etchant"], "structures_ang": {"the separate cluster": ["C 1.199 0.832 0.061", "Si -0.300 -0.211 0.174", "O -0.021 -1.671 -0.510", "O -1.580 0.573 -0.477", "F -0.668 -0.489 1.735", "H 2.050 0.339 0.557", "H 1.465 1.008 -0.993", "H 1.029 1.806 0.545", "H -0.723 -2.337 -0.564", "H -2.451 0.149 -0.529"], "the reactants' complex": ["O 0.796 0.447 -1.729", "Si 0.511 -1.141 -1.390", "O 0.166 -1.249 0.197", "F 1.913 -1.910 -1.671", "C -0.807 -1.916 -2.397", "O -0.481 1.664 1.944", "O -0.046 2.676 -0.339", "O 1.576 0.016 2.152", "O -2.151 -0.162 1.288", "H 1.091 0.699 -2.619", "H 0.753 -0.842 0.883", "H -0.573 -1.830 -3.470", "H -0.908 -2.984 -2.147", "H -1.772 -1.420 -2.211", "H -0.298 2.133 1.033", "H -1.222 0.973 1.755", "H 0.340 1.114 2.130", "H 0.671 3.330 -0.341", "H 0.288 1.913 -0.870", "H 2.449 0.378 1.925", "H 1.702 -0.468 2.985", "H -2.531 -0.680 2.016", "H -1.470 -0.740 0.876"], "saddle 1": ["O -1.562 0.710 -0.704", "Si -1.263 -0.911 -1.028", "O -1.424 -1.411 -2.597", "F -2.734 -1.476 -0.470", "C -0.085 -1.770 0.113", "O 2.306 1.281 -0.230", "O -0.256 0.652 3.061", "O 0.056 1.963 0.887", "O 0.540 0.000 -1.952", "H -2.467 0.896 -0.407", "H -2.228 -1.921 -2.779", "H 0.601 -2.421 -0.451", "H -0.629 -2.386 0.845", "H 0.528 -1.038 0.661", "H 0.978 1.763 0.519", "H 2.904 0.733 0.305", "H 2.858 1.987 -0.606", "H -0.076 -0.287 2.887", "H 0.350 0.898 3.780", "H -0.599 1.522 0.243", "H -0.036 1.458 1.781", "H 1.019 -0.640 -2.502", "H 1.218 0.398 -1.357"], "intermediate 1": ["O 0.708 1.479 -2.014", "Si 1.269 0.043 -1.395", "O 0.106 -1.094 -0.939", "F 1.560 -0.683 -2.891", "C 2.967 -0.112 -0.664", "O -1.829 1.910 0.510", "O -2.068 -0.696 0.353", "O -1.900 -1.687 2.712", "O 0.748 0.981 0.379", "H 0.693 1.512 -2.982", "H -0.015 -1.813 -1.580", "H 2.927 -0.534 0.353", "H 3.610 -0.754 -1.284", "H 3.437 0.881 -0.590", "H -2.111 2.372 1.317", "H 0.821 0.434 1.178", "H -2.172 2.436 -0.231", "H -1.197 -0.887 -0.154", "H -1.990 -1.103 1.294", "H -2.329 -2.556 2.778", "H -0.980 -1.840 2.984", "H -0.146 1.405 0.418", "H -2.110 0.306 0.448"], "saddle 2": ["O -1.722 1.388 -0.341", "Si -1.323 -0.209 -0.468", "O -1.501 -1.039 -1.887", "F -2.739 -0.782 0.233", "C -0.321 -1.240 0.974", "O 1.440 2.231 0.408", "O -0.256 1.083 2.192", "O 2.034 -1.391 -1.919", "O 0.312 0.342 -1.091", "H -2.570 1.566 0.091", "H -2.297 -1.588 -1.944", "H -0.452 -1.981 0.158", "H -0.848 -1.691 1.825", "H 0.770 -1.227 1.109", "H 2.032 -2.181 -1.354", "H 1.282 3.140 0.105", "H 2.400 2.165 0.548", "H -0.413 -0.009 1.425", "H 0.161 0.798 3.023", "H 1.816 -1.720 -2.806", "H 0.418 1.635 1.718", "H 0.985 -0.347 -1.421", "H 0.792 1.057 -0.579"], "the products' complex": ["O -2.532 0.757 1.268", "Si -1.543 -0.445 1.728", "O -0.089 -0.019 2.269", "F -2.218 -1.229 2.959", "C -0.781 0.801 -2.057", "O 1.000 -2.210 -0.630", "O -1.385 -1.471 0.469", "O 1.568 1.559 0.813", "O 2.428 -0.217 -0.871", "H -2.809 1.434 1.905", "H 0.502 0.575 1.742", "H -0.505 1.516 -2.846", "H -0.412 -0.199 -2.321", "H -1.875 0.772 -1.951", "H 1.793 -1.090 -0.756", "H 2.105 0.513 -0.238", "H 1.410 -2.857 -0.033", "H -2.150 -1.712 -0.077", "H 0.130 -1.974 -0.221", "H 1.095 2.294 0.388", "H 2.269 1.971 1.346", "H 2.329 0.118 -1.780", "H -0.331 1.113 -1.105"], "saddle 3": ["O -0.783 -1.936 -0.283", "Si -0.667 -1.001 -1.574", "O 0.737 -0.336 -1.947", "F -1.110 -1.887 -2.825", "C -2.106 0.323 -1.609", "O -0.037 -0.959 2.034", "O 1.987 1.167 -0.172", "O 2.620 -0.688 1.805", "O -0.708 1.191 0.595", "H -0.496 -1.646 0.636", "H 1.272 0.229 -1.313", "H -1.886 0.647 -2.640", "H -2.942 -0.390 -1.527", "H -2.552 1.257 -1.200", "H -0.362 -1.320 2.872", "H 0.958 -0.915 2.089", "H -0.572 0.513 1.310", "H 1.168 1.557 0.197", "H 2.529 1.908 -0.486", "H 3.092 -0.287 2.551", "H 2.557 0.023 1.126", "H -1.265 1.892 0.970", "H -1.436 0.658 -0.609"], "intermediate 2": ["O -1.194 0.103 -1.574", "Si -1.734 -0.773 -0.372", "O -1.562 -0.366 1.147", "F -3.266 -1.102 -0.636", "C -1.044 -2.706 -0.612", "O 1.438 -1.112 -0.010", "O 1.100 1.266 -1.531", "O 0.620 0.614 2.089", "O 1.087 2.904 0.666", "H -0.298 0.589 -1.582", "H -0.716 0.039 1.548", "H -1.489 -2.691 -1.620", "H -0.311 -3.535 -0.678", "H -1.714 -3.020 0.203", "H -0.167 -2.007 -0.374", "H 1.383 -0.650 0.850", "H 1.581 -0.386 -0.650", "H 1.134 1.948 -0.815", "H 1.395 1.700 -2.346", "H 0.677 0.724 3.051", "H 0.803 1.499 1.688", "H 0.376 3.566 0.694", "H 1.900 3.397 0.867"], "saddle 4": ["O -0.630 -0.151 -1.619", "Si -0.890 -1.379 -0.671", "O -0.481 -1.427 0.847", "F -0.725 -2.776 -1.404", "C -3.052 -1.369 -0.543", "O 2.498 -0.948 -0.656", "O 1.191 1.573 -1.305", "O 1.404 -0.124 1.915", "O 1.093 2.506 1.257", "H 0.083 0.587 -1.480", "H 0.261 -0.869 1.305", "H -3.097 -0.389 -0.052", "H -2.774 -1.333 -1.617", "H -4.080 -1.758 -0.659", "H -2.657 -2.187 0.098", "H 2.363 -0.795 0.297", "H 2.271 -0.087 -1.052", "H 1.152 2.012 -0.418", "H 1.203 2.282 -1.966", "H 1.302 0.853 1.788", "H 1.511 -0.272 2.867", "H 1.792 3.122 1.532", "H 0.261 2.925 1.533"]}, "run_times": ["search by a learned potential (OrbMol-v2) plus a model of solvation, 2 runs (13 to 23 atoms): 310 to 1,507 s each on 16 vCPUs (AMD EPYC).", "convergence of saddles, with the descents to their ends, by B3LYP-D4 in C-PCM water, in PySCF, 5 runs (23 atoms): 242 to 796 s each on 8 vCPUs (AMD EPYC).", "relaxation of the lowest candidates by B3LYP-D4 in C-PCM water, in PySCF, 5 runs (23 atoms): 24 to 345 s each on 8 vCPUs (AMD EPYC, Intel Xeon).", "vibrations by B3LYP-D4 in C-PCM water, in PySCF, 8 runs (23 atoms): 274 to 481 s each on 16 vCPUs (AMD EPYC).", "search by a learned potential (OrbMol-v2) plus a model of solvation, 4 runs (3 to 10 atoms): 10 to 195 s each on 4 vCPUs (AMD EPYC).", "relaxation of the lowest candidates by B3LYP-D4 in C-PCM water, in PySCF, 5 runs (3 to 13 atoms): 17 to 107 s each on 4 vCPUs (AMD EPYC).", "vibrations by B3LYP-D4 in C-PCM water, in PySCF, 5 runs (3 to 13 atoms): 7 to 149 s each on 4 vCPUs (AMD EPYC, Intel Xeon).", "def2-TZVPD single points in PySCF, in four functionals in SMD water, and in ωB97M-V also in C-PCM and a vacuum, 13 runs (3 to 23 atoms): 18 to 559 s each on 4 vCPUs (AMD EPYC)."]}